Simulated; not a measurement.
{"material": "Ge/ZnS₀.₁₈₇₅Se₀.₈₁₂₅ on Ge(110)", "family": "junctions between semiconductors of different families", "design": {"substrate": "Ge", "face": "110", "first": "Ge", "second": "ZnS0.1875Se0.8125"}, "junction": "Ge/ZnS₀.₁₈₇₅Se₀.₈₁₂₅ on Ge(110)", "substrate": "Ge", "face": "110", "method": "VASP. Each layer is strained to the substrate's lattice and relaxed in r²SCAN+rVV10. Its band edges are HSE06's, plus the shift that spin–orbit coupling gives the valence edge in r²SCAN. A superlattice of the two, relaxed in r²SCAN, lines them up. An alloy's conduction edge is the centre of its lowest unfolded valley. Its valence edge comes from the centre of its cell's three top levels, split again by the standard three-band formula, with its parents' calculated splitting under this strain and the cell's own strength of spin–orbit coupling.", "check_against_measurements": {"summary": "Against 14 measured junctions between families, the barrier for holes missed by 0.38 eV on average and by up to 0.75. Ten have germanium or its tin alloy as one side, six of them from one laboratory, and all ten steps came out too large in size. Only two join a III–V to a II–VI, and both came out about 0.2 eV too small. The other two, with silicon and copper chloride, came out 0.6 eV too small, and silicon-rich layers were left out of these rules after that was seen. Ten were measured on (001), where the offset depends on the interface's make-up, and all were calculated on (110). Barriers for electrons missed by 0.34 on average, their changes were no better than predicting none, and the gaps weren't scored.", "properties": {"barrier for holes": {"bar": "missed, with values 0.38 eV off on average against a bar of 0.34, though its error in a change is 0.17 where predicting no change has 0.49", "least_change_taken_as_resolved": "0.65 eV"}}, "failed": {"barrier for electrons": "an error in a change of 0.34 eV, against a bar of 0.17 and 0.33 for predicting no change"}}, "limits": "The atoms are at rest and the interfaces abrupt. Each layer is taken as coherent and uniform, whether or not it could be grown so. This method's gaps are mostly too small, by up to about 0.3 eV in cubic III–V compounds, 0.5 in cubic II–VI ones and 0.9 in ZnO, so it can close a narrow gap that is really open. Real interfaces between families mix and dope each other, which is left out. Against the centre of the top levels in cells of 256 atoms, in r²SCAN without spin–orbit coupling, an alloy's valence edge was mostly within 0.04 eV, but up to 0.12 too low in alloys of very unlike anions, whose highest, partly localised level lay up to 0.18 above it. The small cell also mixes the valleys, so the conduction edge can lie 0.3 eV above the cell's lowest level, and is then uncertain by about 0.1.", "definition": "A barrier is the step in energy that a carrier meets in passing from the first layer into the second, as the mean of the superlattice's two interfaces. For electrons it is the second layer's conduction edge less the first's, and for holes the first layer's valence edge less the second's.", "barriers_eV": {"HSE06": {"electrons": 0.026, "holes": 1.605}, "HSE06 with spin–orbit coupling": {"electrons": 0.026, "holes": 1.618}}, "alignment_as_calculated": "of type I, with both carriers in the first layer, though its smaller barrier is near enough to zero for the method's error to change the type", "first_layer": {"material": "Ge", "cell": "four atoms", "unstrained_a_by_Vegards_law_A": 5.65, "mean_strain_in_plane_percent": 0.0, "strain_along_growth_axis_percent": -0.0, "mean_tensile_stress_in_plane_GPa": -0.1, "mean_bond_lengths_A": {"Ge–Ge": 2.447}, "band_gap_eV": {"HSE06": 0.812, "HSE06 with spin–orbit coupling": 0.716}, "HSE06_valleys_above_conduction_edge_eV": {"L": [-0.0, -0.0, 0.0, 0.0], "Γ": [0.09], "Δ": [0.24, 0.24, 0.24], "X": [0.44, 0.44, 0.44]}, "r2SCAN_splitting_of_top_two_valence_bands_eV": 0.0, "structure_before_relaxing": {"cell_A": [[3.995, 0.0, 0.0], [0.0, 5.65, 0.0], [0.0, 0.0, 3.995]], "symbols": ["Ge", "Ge", "Ge", "Ge"], "positions_A": [[0.0, 0.0, 0.999], [0.0, 1.412, 2.996], [1.998, 2.825, 2.996], [1.998, 4.238, 0.999]]}, "structure_after_relaxing": {"cell_A": [[3.995, 0.0, 0.0], [0.0, 5.65, 0.0], [0.0, 0.0, 3.995]], "symbols": ["Ge", "Ge", "Ge", "Ge"], "positions_A": [[0.0, 0.0, 0.999], [0.0, 1.412, 2.996], [1.998, 2.825, 2.996], [1.998, 4.238, 0.999]]}}, "second_layer": {"material": "ZnS0.1875Se0.8125", "cell": "one special quasirandom structure of 32 atoms", "unstrained_a_by_Vegards_law_A": 5.595, "mean_strain_in_plane_percent": 0.98, "strain_along_growth_axis_percent": -0.7, "mean_tensile_stress_in_plane_GPa": 1.3, "mean_bond_lengths_A": {"Zn–S": 2.358, "Zn–Se": 2.451}, "band_gap_eV": {"HSE06": 2.442, "HSE06 with spin–orbit coupling": 2.36}, "HSE06_valleys_above_conduction_edge_eV": {"Γ": [0.0], "L": [1.18, 1.18, 1.32, 1.32], "X": [1.37, 1.38, 1.38], "Δ": [1.49, 1.51, 1.49]}, "splitting_of_top_two_valence_bands_from_its_parents_under_this_strain_eV": 0.072, "small_cells_own_highest_level_above_the_valence_edge_eV": 0.006, "structure_before_relaxing": {"cell_A": [[7.99, 0.0, 0.0], [0.0, 11.3, 0.0], [0.0, 0.0, 7.866]], "symbols": ["Zn", "S", "Zn", "S", "Zn", "Se", "Zn", "Se", "Zn", "S", "Zn", "Se", "Zn", "Se", "Zn", "Se", "Zn", "Se", "Zn", "Se", "Zn", "Se", "Zn", "Se", "Zn", "Se", "Zn", "Se", "Zn", "Se", "Zn", "Se"], "positions_A": [[0.0, 0.0, 0.983], [0.0, 1.412, 2.95], [1.998, 2.825, 2.95], [1.998, 4.238, 0.983], [0.0, 0.0, 4.916], [0.0, 1.412, 6.883], [1.998, 2.825, 6.883], [1.998, 4.238, 4.916], [0.0, 5.65, 0.983], [0.0, 7.062, 2.95], [1.998, 8.475, 2.95], [1.998, 9.888, 0.983], [0.0, 5.65, 4.916], [0.0, 7.062, 6.883], [1.998, 8.475, 6.883], [1.998, 9.888, 4.916], [3.995, 0.0, 0.983], [3.995, 1.412, 2.95], [5.993, 2.825, 2.95], [5.993, 4.238, 0.983], [3.995, 0.0, 4.916], [3.995, 1.412, 6.883], [5.993, 2.825, 6.883], [5.993, 4.238, 4.916], [3.995, 5.65, 0.983], [3.995, 7.062, 2.95], [5.993, 8.475, 2.95], [5.993, 9.888, 0.983], [3.995, 5.65, 4.916], [3.995, 7.062, 6.883], [5.993, 8.475, 6.883], [5.993, 9.888, 4.916]]}, "structure_after_relaxing": {"cell_A": [[7.99, 0.0, 0.0], [0.0, 11.3, 0.0], [0.0, 0.0, 7.857]], "symbols": ["Zn", "S", "Zn", "S", "Zn", "Se", "Zn", "Se", "Zn", "S", "Zn", "Se", "Zn", "Se", "Zn", "Se", "Zn", "Se", "Zn", "Se", "Zn", "Se", "Zn", "Se", "Zn", "Se", "Zn", "Se", "Zn", "Se", "Zn", "Se"], "positions_A": [[0.002, 0.047, 1.045], [0.014, 1.437, 2.937], [1.934, 2.822, 2.888], [1.973, 4.243, 1.006], [0.011, 0.056, 4.845], [0.014, 1.429, 6.881], [1.982, 2.885, 6.941], [1.977, 4.24, 4.894], [0.06, 5.639, 1.044], [0.009, 7.051, 2.933], [1.933, 8.412, 2.945], [1.978, 9.895, 1.002], [0.005, 5.693, 4.847], [0.006, 7.046, 6.887], [1.983, 8.476, 6.875], [1.977, 9.893, 4.889], [3.996, -0.017, 0.995], [3.985, 1.448, 2.94], [6.06, 2.767, 2.941], [6.01, 4.251, 1.002], [3.985, -0.006, 4.899], [3.983, 1.44, 6.884], [6.008, 2.83, 6.878], [6.015, 4.245, 4.89], [3.928, 5.573, 0.996], [3.987, 7.061, 2.933], [6.058, 8.403, 2.937], [6.015, 9.897, 1.002], [3.992, 5.628, 4.899], [3.986, 7.052, 6.889], [6.005, 8.469, 6.881], [6.013, 9.896, 4.888]]}}, "superlattice_before_relaxing": {"cell_A": [[7.99, 0.0, 0.0], [0.0, 11.3, 0.0], [0.0, 0.0, 31.695]], "symbols": ["Ge", "Ge", "Ge", "Ge", "Ge", "Ge", "Ge", "Ge", "Ge", "Ge", "Ge", "Ge", "Ge", "Ge", "Ge", "Ge", "Ge", "Ge", "Ge", "Ge", "Ge", "Ge", "Ge", "Ge", "Ge", "Ge", "Ge", "Ge", "Ge", "Ge", "Ge", "Ge", "Ge", "Ge", "Ge", "Ge", "Ge", "Ge", "Ge", "Ge", "Ge", "Ge", "Ge", "Ge", "Ge", "Ge", "Ge", "Ge", "Ge", "Ge", "Ge", "Ge", "Ge", "Ge", "Ge", "Ge", "Ge", "Ge", "Ge", "Ge", "Ge", "Ge", "Ge", "Ge", "Zn", "S", "Zn", "S", "Zn", "Se", "Zn", "Se", "Zn", "S", "Zn", "Se", "Zn", "Se", "Zn", "Se", "Zn", "Se", "Zn", "Se", "Zn", "Se", "Zn", "Se", "Zn", "Se", "Zn", "Se", "Zn", "Se", "Zn", "Se", "Zn", "S", "Zn", "S", "Zn", "Se", "Zn", "Se", "Zn", "S", "Zn", "Se", "Zn", "Se", "Zn", "Se", "Zn", "Se", "Zn", "Se", "Zn", "Se", "Zn", "Se", "Zn", "Se", "Zn", "Se", "Zn", "Se", "Zn", "Se"], "positions_A": [[7.99, 0.0, 0.999], [7.99, 1.412, 2.996], [1.998, 2.825, 2.996], [1.998, 4.238, 0.999], [7.99, 0.0, 4.994], [7.99, 1.412, 6.992], [1.998, 2.825, 6.992], [1.998, 4.238, 4.994], [7.99, 0.0, 8.989], [7.99, 1.412, 10.987], [1.998, 2.825, 10.987], [1.998, 4.238, 8.989], [7.99, 0.0, 12.984], [7.99, 1.412, 14.982], [1.998, 2.825, 14.982], [1.998, 4.238, 12.984], [7.99, 5.65, 0.999], [7.99, 7.062, 2.996], [1.998, 8.475, 2.996], [1.998, 9.888, 0.999], [7.99, 5.65, 4.994], [7.99, 7.062, 6.992], [1.998, 8.475, 6.992], [1.998, 9.888, 4.994], [7.99, 5.65, 8.989], [7.99, 7.062, 10.987], [1.998, 8.475, 10.987], [1.998, 9.888, 8.989], [7.99, 5.65, 12.984], [7.99, 7.062, 14.982], [1.998, 8.475, 14.982], [1.998, 9.888, 12.984], [3.995, 0.0, 0.999], [3.995, 1.412, 2.996], [5.993, 2.825, 2.996], [5.993, 4.238, 0.999], [3.995, 0.0, 4.994], [3.995, 1.412, 6.992], [5.993, 2.825, 6.992], [5.993, 4.238, 4.994], [3.995, 0.0, 8.989], [3.995, 1.412, 10.987], [5.993, 2.825, 10.987], [5.993, 4.238, 8.989], [3.995, 0.0, 12.984], [3.995, 1.412, 14.982], [5.993, 2.825, 14.982], [5.993, 4.238, 12.984], [3.995, 5.65, 0.999], [3.995, 7.062, 2.996], [5.993, 8.475, 2.996], [5.993, 9.888, 0.999], [3.995, 5.65, 4.994], [3.995, 7.062, 6.992], [5.993, 8.475, 6.992], [5.993, 9.888, 4.994], [3.995, 5.65, 8.989], [3.995, 7.062, 10.987], [5.993, 8.475, 10.987], [5.993, 9.888, 8.989], [3.995, 5.65, 12.984], [3.995, 7.062, 14.982], [5.993, 8.475, 14.982], [5.993, 9.888, 12.984], [0.002, 0.047, 17.025], [0.014, 1.437, 18.918], [1.934, 2.822, 18.868], [1.973, 4.243, 16.987], [0.011, 0.056, 20.825], [0.014, 1.429, 22.862], [1.982, 2.885, 22.922], [1.977, 4.24, 20.874], [0.06, 5.639, 17.025], [0.009, 7.051, 18.913], [1.933, 8.412, 18.925], [1.978, 9.895, 16.983], [0.005, 5.693, 20.828], [0.006, 7.046, 22.868], [1.983, 8.476, 22.856], [1.977, 9.893, 20.87], [3.996, 11.283, 16.976], [3.985, 1.448, 18.92], [6.06, 2.767, 18.922], [6.01, 4.251, 16.983], [3.985, 11.294, 20.88], [3.983, 1.44, 22.865], [6.008, 2.83, 22.859], [6.015, 4.245, 20.87], [3.928, 5.573, 16.977], [3.987, 7.061, 18.914], [6.058, 8.403, 18.917], [6.015, 9.897, 16.983], [3.992, 5.628, 20.88], [3.986, 7.052, 22.87], [6.005, 8.469, 22.862], [6.013, 9.896, 20.869], [0.002, 0.047, 24.883], [0.014, 1.437, 26.775], [1.934, 2.822, 26.726], [1.973, 4.243, 24.844], [0.011, 0.056, 28.683], [0.014, 1.429, 30.719], [1.982, 2.885, 30.779], [1.977, 4.24, 28.731], [0.06, 5.639, 24.882], [0.009, 7.051, 26.77], [1.933, 8.412, 26.783], [1.978, 9.895, 24.84], [0.005, 5.693, 28.685], [0.006, 7.046, 30.725], [1.983, 8.476, 30.713], [1.977, 9.893, 28.727], [3.996, 11.283, 24.833], [3.985, 1.448, 26.777], [6.06, 2.767, 26.779], [6.01, 4.251, 24.84], [3.985, 11.294, 28.737], [3.983, 1.44, 30.722], [6.008, 2.83, 30.716], [6.015, 4.245, 28.727], [3.928, 5.573, 24.834], [3.987, 7.061, 26.771], [6.058, 8.403, 26.774], [6.015, 9.897, 24.84], [3.992, 5.628, 28.737], [3.986, 7.052, 30.727], [6.005, 8.469, 30.719], [6.013, 9.896, 28.726]]}, "superlattice_after_relaxing": {"cell_A": [[7.99, 0.0, 0.0], [0.0, 11.3, 0.0], [0.0, 0.0, 31.695]], "symbols": ["Ge", "Ge", "Ge", "Ge", "Ge", "Ge", "Ge", "Ge", "Ge", "Ge", "Ge", "Ge", "Ge", "Ge", "Ge", "Ge", "Ge", "Ge", "Ge", "Ge", "Ge", "Ge", "Ge", "Ge", "Ge", "Ge", "Ge", "Ge", "Ge", "Ge", "Ge", "Ge", "Ge", "Ge", "Ge", "Ge", "Ge", "Ge", "Ge", "Ge", "Ge", "Ge", "Ge", "Ge", "Ge", "Ge", "Ge", "Ge", "Ge", "Ge", "Ge", "Ge", "Ge", "Ge", "Ge", "Ge", "Ge", "Ge", "Ge", "Ge", "Ge", "Ge", "Ge", "Ge", "Zn", "S", "Zn", "S", "Zn", "Se", "Zn", "Se", "Zn", "S", "Zn", "Se", "Zn", "Se", "Zn", "Se", "Zn", "Se", "Zn", "Se", "Zn", "Se", "Zn", "Se", "Zn", "Se", "Zn", "Se", "Zn", "Se", "Zn", "Se", "Zn", "S", "Zn", "S", "Zn", "Se", "Zn", "Se", "Zn", "S", "Zn", "Se", "Zn", "Se", "Zn", "Se", "Zn", "Se", "Zn", "Se", "Zn", "Se", "Zn", "Se", "Zn", "Se", "Zn", "Se", "Zn", "Se", "Zn", "Se"], "positions_A": [[7.988, 0.031, 1.108], [7.987, 1.593, 3.001], [1.994, 3.004, 3.02], [1.999, 4.291, 0.947], [7.988, 0.157, 4.994], [7.988, 1.573, 6.993], [1.994, 2.985, 7.023], [1.994, 4.394, 5.025], [7.988, 0.158, 8.989], [7.986, 1.562, 10.991], [1.996, 2.971, 11.023], [1.994, 4.394, 9.024], [7.991, 0.171, 13.0], [7.994, 1.476, 15.064], [1.996, 2.889, 14.934], [2.001, 4.417, 13.009], [7.988, 5.681, 1.107], [7.987, 7.242, 3.001], [1.994, 8.653, 3.024], [1.999, 9.942, 0.956], [7.987, 5.807, 4.994], [7.988, 7.22, 6.993], [1.994, 8.632, 7.017], [1.994, 10.044, 5.024], [7.988, 5.808, 8.991], [7.987, 7.22, 10.986], [1.996, 8.63, 11.004], [1.994, 10.046, 9.01], [7.989, 5.819, 12.984], [8.006, 7.093, 15.061], [1.996, 8.505, 14.874], [2.0, 10.066, 12.991], [3.993, 0.041, 1.114], [3.992, 1.595, 3.008], [5.99, 3.004, 3.024], [5.987, 4.29, 0.954], [3.992, 0.156, 4.996], [3.992, 1.573, 6.992], [5.99, 2.983, 7.017], [5.99, 4.395, 5.025], [3.992, 0.156, 8.985], [3.996, 1.563, 10.979], [5.991, 2.977, 11.005], [5.991, 4.395, 9.011], [3.993, 0.182, 12.988], [3.992, 1.47, 15.061], [5.995, 2.859, 14.882], [5.988, 4.413, 12.99], [3.993, 5.69, 1.113], [3.992, 7.244, 3.007], [5.99, 8.654, 3.023], [5.987, 9.942, 0.953], [3.992, 5.805, 4.995], [3.991, 7.22, 6.991], [5.99, 8.631, 7.02], [5.99, 10.045, 5.026], [3.993, 5.805, 8.986], [3.995, 7.222, 10.973], [5.991, 8.636, 11.014], [5.991, 10.047, 9.014], [3.995, 5.831, 12.972], [3.981, 7.089, 15.057], [5.996, 8.477, 14.903], [5.988, 10.055, 13.018], [0.004, 0.021, 16.964], [0.017, 1.285, 18.957], [1.938, 2.654, 18.862], [1.978, 4.118, 16.984], [0.013, -0.096, 20.847], [0.013, 1.284, 22.867], [1.986, 2.732, 22.892], [1.983, 4.091, 20.853], [0.079, 5.609, 16.948], [0.013, 6.892, 18.948], [1.933, 8.239, 18.923], [1.981, 9.79, 16.997], [0.011, 5.536, 20.847], [0.01, 6.9, 22.87], [1.987, 8.328, 22.834], [1.98, 9.746, 20.849], [4.001, 11.244, 16.906], [3.99, 1.292, 18.948], [6.065, 2.601, 18.915], [6.011, 4.154, 16.993], [3.99, 11.141, 20.896], [3.985, 1.289, 22.87], [6.006, 2.682, 22.838], [6.017, 4.098, 20.85], [3.914, 5.54, 16.893], [3.99, 6.904, 18.938], [6.066, 8.226, 18.923], [6.018, 9.787, 17.009], [3.995, 5.476, 20.895], [3.988, 6.905, 22.873], [6.006, 8.315, 22.84], [6.016, 9.747, 20.853], [0.004, -0.11, 24.873], [0.016, 1.289, 26.758], [1.935, 2.67, 26.675], [1.974, 4.094, 24.805], [0.005, -0.112, 28.65], [-0.001, 1.323, 30.673], [1.989, 2.808, 30.764], [1.975, 4.087, 28.663], [0.06, 5.482, 24.868], [0.012, 6.893, 26.756], [1.932, 8.255, 26.749], [1.982, 9.745, 24.816], [0.006, 5.53, 28.666], [-0.002, 6.979, 30.675], [1.99, 8.461, 30.778], [1.972, 9.738, 28.681], [4.001, 11.13, 24.833], [3.986, 1.299, 26.775], [6.064, 2.617, 26.746], [6.008, 4.103, 24.815], [3.99, 11.11, 28.711], [3.994, 1.32, 30.679], [5.999, 2.806, 30.779], [6.019, 4.09, 28.689], [3.924, 5.423, 24.83], [3.988, 6.906, 26.77], [6.064, 8.239, 26.736], [6.017, 9.743, 24.814], [3.995, 5.454, 28.726], [3.995, 6.976, 30.681], [5.999, 8.468, 30.769], [6.018, 9.74, 28.665]]}, "run_times": ["r²SCAN+rVV10 relaxation of a strained layer in VASP, 2 runs (4 to 32 atoms): 65 to 2,042 s each on 16 vCPUs (Intel Xeon).", "r²SCAN and HSE06 levels of a strained layer in VASP, 2 runs (4 to 32 atoms): 246 to 1,776 s each on 16 vCPUs (Intel Xeon).", "r²SCAN levels of a strained layer, without and with spin–orbit coupling, in VASP, 2 runs (4 to 32 atoms): 62 to 640 s each on 16 vCPUs (Intel Xeon).", "r²SCAN relaxation of the superlattice in VASP (128 atoms): 3,338 s on 60 vCPUs (Intel Xeon)."]}